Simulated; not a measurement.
{"formula": "TcSO6F", "space_group": "P2_1/c", "property": "refractive index and optical absorption", "method": {"name": "r²SCAN+rVV10 by independent particles, moved to HSE06's gap, without excitons, local fields, phonons or spin–orbit coupling", "program": "dft", "known_error": "In our tests on 54 crystals with direct gaps over 1.2 eV, it missed the refractive index measured below the gap by 3% on average, while Abbe numbers were about a quarter too high, and absorption near the edge was often only half the measured."}, "notes": ["Local fields would lower the index and the absorption most for light polarised perpendicular to its layers. In our tests on four layered semiconductors, that index less the one within the layers was 0.2 to 0.6 too high, so a large birefringence may be half the real one, and a small one many times too small or of the wrong sign.", "The onsets share the error of HSE06's gap. In our tests on 35 oxides of early transition metals to which it gave over 4 eV, HSE06's gap was always wider than the measured one, mostly an edge of absorption, by 1.0 eV on average.", "Coordinates of k are in the reciprocal axes of the conventional cell.", "The remaining notes are on the crystal's structure and ground state.", "The gap in r²SCAN+rVV10 is typically 20 to 30% too narrow, by our tests."], "structure": {"cell": {"a": 6.812, "b": 7.949, "c": 8.811, "beta": 97.99}, "sites": [["Tc", "4e", 0.2358, 0.1567, 0.1562], ["S", "4e", 0.4023, 0.7315, 0.5634], ["O", "4e", 0.0615, 0.1026, 0.2633], ["O", "4e", 0.1392, 0.1177, 0.974], ["O", "4e", 0.2531, 0.1337, 0.6681], ["O", "4e", 0.3377, 0.6129, 0.6713], ["O", "4e", 0.4626, 0.141, 0.3647], ["O", "4e", 0.4611, 0.6564, 0.427], ["F", "4e", 0.2148, 0.668, 0.0014]], "relaxed_in": "r²SCAN+rVV10", "starting_structure": "a calculated one from the Materials Project"}, "values": {"refractive_index_at_long_wavelengths": 1.93, "electronic_permittivity": 3.73, "refractive_index_at_589_nm": 1.99, "refractive_index_at_589_nm_by_polarisation": {"nearly perpendicular to the bc plane": 1.8, "along b": 2.04, "at 9° from c": 2.13}, "birefringence_at_long_wavelengths": 0.287, "birefringence_at_589_nm": 0.328, "abbe_number": 20, "onset_of_direct_absorption_at_1_per_μm_eV": 4.43, "onset_above_band_gap_eV": 0.06, "onset_of_direct_absorption_at_10_per_μm_eV": 4.47, "direct_absorption_at_589_nm_per_μm": 0, "efficiency_of_an_ideal_solar_cell_0.5_μm_thick_by_direct_absorption_percent": 0.0}, "ground_state": {"method": "r²SCAN+rVV10", "program": "dft", "energy_above_hull_meV_per_atom": 0, "magnetic_order": "none"}, "notes_on_the_results": {"notes": ["Every transition is moved up by 1.10 eV, which makes the least direct gap 4.43 eV, as in HSE06. The band gap in HSE06 is 4.37 eV, and without phonons nothing is absorbed between the two.", "The transition across r²SCAN+rVV10's least direct gap, at a point near k = (0.23, 0.04, 0.28), is weak: its Kane energy 2|p|²/m is 0.07 eV, as a mean over polarisations. That is summed over the 2 transitions within about 0.03 eV of the lowest. The first transition at that point whose mean Kane energy is 1 eV or more lies 0.67 eV higher. But absorption is strong just above that gap, so the transition across the least direct gap doesn't describe the edge.", "The polarisations' onsets lie close together: their spread, from where one reaches 1 per μm to where all do, is 0.07 eV.", "Up to 11 eV, the mean ε₂, smoothed, has peaks of 7.3 at 5.2 eV, 1.2 at 7.4 eV, 5.0 at 9.4 eV and 4.5 at 10.7 eV."]}, "run_times": {"this_property": ["HSE06 single point with band energies (36 atoms, 12 k-points, bands at 8 k-points): 47 s on 16 vCPUs (AMD EPYC).", "r²SCAN+rVV10 single point with independent-particle optics, 2 runs (36 atoms, 36 k-points): 29 s (1 k-point for the optics, 75 empty bands) and 7.3 min (123 empty bands) on 16 vCPUs (AMD EPYC).", "Together these used 2.3 vCPU-hours."]}}